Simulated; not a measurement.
{"formula": "Ta4SnB3", "space_group": "P6_3/mmc", "property": "orbital make-up of the electronic states", "method": {"name": "r²SCAN, with Löwdin's projections of the states", "program": "our DFT code", "known_error": "In our tests on 61 crystals, our DFT code and VASP agreed within 0.05 eV on a centre and 1 point on a share nine times in ten, but another choice of orbitals often changes a share by 10 to 60% of itself, and typically moves a centre by 0.1 eV, or by 0.3 for an early metal's d and 0.7 for a metal's p."}, "notes": ["Our DFT code projects the states on free atoms' orbitals, made orthogonal by Löwdin's method, and our own script averages over energy, so counts and shares are approximate.", "A shell's centre is the mean energy of the middle 80% of its filled states, over all its element's atoms, and its marks are the means around their 10% and 90% points. Its count includes its share of the bonds, so a formally empty shell has one too.", "Energies are from the Fermi level, and states are counted down to −17 eV. A shell may have gaps between its marks, so its centre is a mean and needn't be a level. Weight in a distant band can pull a mark far out, and the centre too.", "Densities of states are of both spins, and are converged to about 5%, except beside narrow peaks and in dips. Those at the Fermi level are averaged over about 0.1 eV, so beside a steep edge they take in its tail.", "The rest of the states lies in shells that aren't named, such as most elements' outer s, or in no orbital, as between the atoms. Most metals' empty p shells aren't projected on, so their neighbours' counts and shares take in part of that weight.", "These states are calculated without spin–orbit coupling, which would split Sn 5p and Ta 5d.", "The remaining notes are on the crystal's structure and ground state.", "r²SCAN puts grey tin, the reference for Sn, about 0.1 eV per atom too far below white tin, the metal (against the real difference in Mehl et al., arXiv:2010.07168). So a metal's formation energy can be about 0.1 eV too high for each Sn atom, as our fit to measured intermetallics also finds, with a wide scatter. That changes its energy above the hull only where elemental Sn is a competing phase."], "structure": {"cell": {"a": 3.271, "c": 24.327}, "sites": [["Ta", "4e", 0, 0, 0.1567], ["Ta", "4f", "1/3", "2/3", 0.0526], ["Sn", "2c", "1/3", "2/3", 0.25], ["B", "2a", 0, 0, 0], ["B", "4f", "1/3", "2/3", 0.6083]], "relaxed_in": "r²SCAN", "starting_structure": "a calculated one from the Open Quantum Materials Database"}, "values": {"filled_shells": {"Ta 5d": {"electrons_per_atom": 3.9, "centre_eV": -3.33, "lower_mark_eV": -7.3, "upper_mark_eV": -1.0}, "Sn 5s": {"electrons_per_atom": 1.4, "centre_eV": -8.22, "lower_mark_eV": -11.0, "upper_mark_eV": -4.0}, "Sn 5p": {"electrons_per_atom": 2.7, "centre_eV": -3.93, "lower_mark_eV": -8.5, "upper_mark_eV": -1.7}, "B 2p": {"electrons_per_atom": 2.5, "centre_eV": -3.39, "lower_mark_eV": -6.1, "upper_mark_eV": -1.7}}, "states_at_the_fermi_level_per_eV_per_atom": 0.22, "mean_states_per_eV_per_atom_in_ranges_from_the_fermi_level": {"−1.5 to 0 eV": 0.28, "−0.3 to 0 eV": 0.23, "0 to 0.3 eV": 0.2, "0 to 1.5 eV": 0.41}, "shares_at_the_fermi_level_percent": {"Ta 5d": 80, "B 2p": 11, "Sn 5p": 6, "the rest": 3}, "states_at_the_fermi_level_per_eV_per_atom_of_its_element": {"Ta 5d": 0.34, "Sn 5s": 0.007, "Sn 5p": 0.1, "B 2p": 0.063}}, "ground_state": {"method": "r²SCAN", "program": "our DFT code", "energy_above_hull_meV_per_atom": 102, "magnetic_order": "none"}, "notes_on_the_results": {"notes": ["Within 1.5 eV of the Fermi level the density of states, per eV and atom and averaged over about 0.1 eV, is highest (0.51) at the upper end of that range. Within 1.5 eV of the Fermi level it is lowest (0.20) at +0.20 eV."]}, "run_times": {"this_property": ["Our DFT code, r²SCAN single point with density of states (16 atoms, 507 k-points, 1,587-point k-mesh for the density of states): 40 s on 16 vCPUs (Intel Xeon)."]}}